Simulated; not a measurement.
{"formula": "CsTaTeO6", "space_group": "P312", "property": "relaxed structure and formation energy", "method": {"name": "r²SCAN", "program": "dft", "known_error": "On oxides and halides in our tests, it missed measured formation enthalpies by 0.07 eV per atom and volumes by 1% on average. Its competing phases and elements may have used any of our builds. Put on one zero, their energies agreed within 0.13 meV per atom in nine of ten, but about one magnetic run in fifty ended in another state."}, "notes": ["A learned potential took the relaxation's first steps, and DFT finished it. No distortion of lower symmetry was looked for, except any that an order of spins or orbitals brings, so the crystal may be unstable against one.", "The values with spin–orbit coupling rest on a further run, with no atom moved. All the others leave it out.", "The hull is built from a list of measured and predicted phases of these elements, in the same method. Most of those were relaxed by a learned potential and then loosely by DFT, which in a few left the potential's cell as it was.", "In our tests the cohesive energies of 22 transition metals missed by 0.4 eV per atom on average, and a compound carries its elements' errors in proportion.", "The formation energy is relative to bcc Cs, bcc Ta, trigonal Te and O₂ molecules.", "The gap in r²SCAN is typically 20 to 30% too narrow, by our tests."], "values": {"formation_energy_eV_per_atom": -2.064, "energy_above_hull_meV_per_atom": 106, "cohesive_energy_eV_per_atom": 5.17, "band_gap_eV": 2.79, "gap_is_direct": true, "least_direct_gap_eV": 2.79, "density_g_per_cm3": 5.42, "volume_Å3_per_atom": 18.3, "magnetic_order": "none", "formation_energy_with_spin_orbit_eV_per_atom": -2.055, "band_gap_with_spin_orbit_eV": 2.78, "least_direct_gap_with_spin_orbit_eV": 2.78, "dimensions_of_bonding": 3, "is_polar": false, "nearest_neighbours_Å": {"Te–O": 1.94, "Ta–O": 2.0, "Cs–O": 3.09}, "neighbours": {"Cs": "6 O at 3.09 Å [6 more O at 3.93 Å]", "Ta": "6 O at 2.00 Å [TaO₆ octahedron, angles 76 to 101°]", "Te": "6 O at 1.94 Å [TeO₆ octahedron, angles 79 to 101°]", "O": "1 Te at 1.94 Å, 1 Ta at 2.00 Å (Te–O–Ta 103°) and 1 Cs at 3.09 Å"}, "lowest_mixture_of_other_formulas": [{"formula": "Cs2TaTe3O12", "space_group": "R-3m", "share_of_atoms": 0.667, "formation_energy_eV_per_atom": -1.711, "structure_is_from": "Alexandria"}, {"formula": "Cs3Ta5O14", "space_group": "Pbam", "share_of_atoms": 0.188, "formation_energy_eV_per_atom": -2.985, "structure_is_from": "the Materials Project"}, {"formula": "Cs4Ta11O30", "space_group": "R-3m", "share_of_atoms": 0.128, "formation_energy_eV_per_atom": -3.003, "structure_is_by_analogy": true}, {"formula": "O2", "space_group": "C2/m", "share_of_atoms": 0.017, "formation_energy_eV_per_atom": -0.028, "structure_is_from": "the Materials Project"}], "energy_above_that_mixture_meV_per_atom": 24}, "structure": {"cell": {"a": 5.317, "c": 6.726}, "sites": [["Cs", "1a", 0, 0, 0], ["Ta", "1d", "1/3", "2/3", 0.5], ["Te", "1f", "2/3", "1/3", 0.5], ["O", "6l", 0.4003, 0.0086, 0.6634]], "relaxed_in": "r²SCAN", "before_relaxation": {"source": "a calculated one from the Alexandria database", "space_group": "P312", "cell": {"a": 5.382, "c": 6.784}, "sites": [["Cs", "1a", 0, 0, 0], ["Ta", "1d", "1/3", "2/3", 0.5], ["Te", "1f", "2/3", "1/3", 0.5], ["O", "6l", 0.4009, 0.007, 0.6646]]}}, "notes_on_the_results": {"notes": ["Through its 6 O, Ta shares edges with 3 Te. Through its 6 O, Te shares edges with 3 Ta. That count leaves out Cs.", "The crystal lies 106 meV per atom above another structure of this formula, one from our own calculations in space group Imma. That structure has a formation energy of −2.170 eV per atom and 15.3 Å³ per atom, and is listed with 18 atoms in its primitive cell. On its own mesh of k-points, that structure's gap is 3.1 eV in r²SCAN.", "The relaxed crystal is itself among the listed phases, one from Alexandria.", "No moments survive from a start with parallel spins.", "The band gap is direct, at Γ."]}, "run_times": {"relaxation_and_ground_state": ["The learned potential PET-MAD, first guess at the structure, which DFT may not use (9 atoms): 12 s on 4 vCPUs (Intel Xeon).", "r²SCAN single point, 2 runs (9 atoms): 10 s (81 k-points, spin-polarised) and 14 s (294 k-points) on 4 vCPUs (Intel Xeon).", "r²SCAN relaxation (9 atoms, 81 k-points, 4 steps): 14 s on 4 vCPUs (Intel Xeon Platinum 8488C).", "r²SCAN single point with band energies, 2 runs (9 atoms, 81 k-points): 7 s (bands at 3 k-points) and 13 s (bands at 50 k-points) on 4 vCPUs (Intel Xeon).", "r²SCAN single point (9 atoms, 48 k-points): 3 s on 4 vCPUs (Intel Xeon 6975P-C).", "r²SCAN+SOC single point with band energies (9 atoms, 48 k-points, bands at 8 k-points): 18 s on 4 vCPUs (Intel Xeon Platinum 8375C).", "Together these used 6.1 vCPU-minutes."]}}